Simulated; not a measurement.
{"formula": "SrLa4ON4", "space_group": "I4/m", "property": "Bader charges", "method": {"name": "r²SCAN, with Bader's analysis of the density", "program": "our DFT code", "known_error": "In our tests on over 100 crystals, our DFT code's and VASP's mean charges of an element differed by 0.01 e in the median, and by about 0.3 e at most, in perchlorates, where our DFT code's match a calculation with all the electrons."}, "notes": ["A Bader charge is not an oxidation state: in a salt it's usually smaller, and in an alloy it also counts how the atoms share the space.", "Our own script averages the atoms' charges, and gives any maximum of the density on a bond between two like atoms of a non-metal or metalloid to those atoms."], "values": {"mean_charges_e": {"Sr": 1.47, "La": 1.83, "O": -1.47, "N": -1.83}, "mean_basin_volumes_Å3": {"Sr": 17.7, "La": 20.0, "O": 16.2, "N": 17.6}}, "structure": {"cell": {"a": 8.378, "c": 5.26}, "sites": [["Sr", "2a", 0, 0, 0], ["La", "8h", 0.1967, 0.3998, 0], ["O", "2b", 0, 0, 0.5], ["N", "8h", 0.1035, 0.6848, 0]], "relaxed_in": "r²SCAN", "starting_structure": "a calculated one, made by putting other elements into a structure from the Materials Project or the Crystallography Open Database and relaxing it with the learned potential PET-OMat"}, "ground_state": {"method": "r²SCAN", "program": "our DFT code", "energy_above_hull_meV_per_atom": 20, "magnetic_order": "none"}, "notes_on_the_results": {"notes": ["The remaining notes are on the crystal's structure and ground state.", "At its size, the gap in r²SCAN is typically 20 to 40% too narrow, by our tests, and can be under half the real one."]}, "run_times": {"this_property": ["Our DFT code, r²SCAN single point with Bader charges (10 atoms, 256 k-points): 26 s on 4 vCPUs (Intel Xeon)."]}}